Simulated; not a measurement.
{"material": "amorphous Si₇₆H₂₄ at 2.329 g/cm³", "nominal_atomic_percent": {"H": 24.0, "Si": 76.0}, "how_its_cells_were_made": "Learned potentials (NEPs) cooled 6 melts of about 118 atoms (starting temperature 1800 to 2100 K) at 4.3 to 270 K/ps, at the stated density. Of several coolings of each, the amorphous one of lowest energy was annealed by the learned potential PET-MAD. The amorphous ones were 4 from NEP89 and 2 from the NEP fitted to PBEsol. VASP, in r²SCAN+rVV10 without spin, then relaxed each glass's atoms at 0 K. Springs hindered gas molecules from forming while it was hot. The density is an input. So fast a quench leaves far more dangling bonds than a real film has, and the composition may really crystallise or unmix.", "cell": "Number 4 of 6. One cell's values scatter about the glass's.", "atoms_in_the_cell": {"H": 28, "Si": 89}, "structure": {"method": "A learned potential's quench, last relaxed in r²SCAN+rVV10 by our DFT code.", "cubic_cell_side_angstrom": 12.17, "positions_angstrom": {"H": [[11.01, 11.72, 0.53], [5.79, 7.03, 11.19], [7.6, 11.34, 4.42], [9.07, 5.03, 1.88], [10.68, 9.17, 11.7], [1.11, 8.29, 10.88], [8.28, 0.91, 2.92], [7.3, 10.45, 2.2], [7.04, 2.22, 2.46], [9.99, 2.77, 12.16], [6.6, 0.39, 9.54], [12.13, 6.58, 11.67], [7.17, 10.13, 0.09], [9.49, 7.49, 1.1], [6.79, 12.15, 1.24], [11.98, 10.47, 10.77], [0.4, 2.46, 0.72], [10.49, 11.65, 10.67], [9.31, 10.15, 1.25], [4.97, 8.43, 0.22], [10.57, 1.64, 1.72], [7.79, 8.29, 1.47], [10.9, 4.45, 0.49], [0.07, 4.78, 8.03], [11.85, 1.71, 10.88], [9.8, 5.55, 11.83], [11.82, 4.61, 10.5], [6.63, 8.77, 10.34]], "Si": [[1.03, 10.75, 9.98], [4.84, 10.56, 8.92], [7.74, 11.6, 9.42], [11.32, 2.27, 6.47], [1.48, 8.43, 3.33], [3.96, 2.12, 8.79], [6.69, 6.24, 12.08], [9.88, 2.99, 4.77], [6.91, 10.29, 3.62], [0.61, 8.58, 5.43], [9.16, 2.37, 11.0], [4.35, 6.18, 3.74], [3.65, 3.68, 11.96], [4.52, 3.91, 3.55], [2.83, 5.46, 10.67], [9.74, 0.46, 9.85], [4.22, 0.19, 7.55], [6.76, 4.45, 6.55], [9.58, 8.7, 10.82], [1.41, 2.77, 5.87], [0.88, 4.8, 4.94], [10.11, 10.38, 7.14], [11.53, 3.52, 8.38], [10.11, 6.32, 5.86], [6.12, 2.77, 9.19], [5.93, 4.08, 0.16], [0.61, 2.18, 9.81], [3.34, 9.5, 2.44], [0.03, 8.94, 1.6], [5.76, 0.64, 0.38], [3.93, 1.07, 1.84], [0.05, 7.27, 8.62], [2.46, 11.88, 11.4], [11.97, 2.06, 2.03], [0.47, 5.86, 10.46], [2.87, 6.56, 0.5], [4.31, 0.51, 4.05], [2.38, 11.5, 1.53], [9.34, 3.66, 9.09], [2.15, 0.94, 4.73], [7.84, 2.64, 7.59], [8.86, 6.55, 11.29], [7.48, 8.22, 4.34], [6.9, 7.31, 2.17], [6.79, 7.55, 6.52], [8.31, 5.7, 9.23], [2.11, 11.97, 6.72], [6.1, 9.62, 7.26], [2.87, 5.96, 7.12], [10.82, 9.72, 5.07], [2.71, 1.96, 10.73], [7.57, 9.81, 10.87], [2.07, 6.18, 3.57], [1.57, 5.07, 1.66], [1.71, 8.89, 8.78], [3.12, 3.61, 7.21], [4.9, 3.3, 5.75], [11.43, 5.18, 1.66], [7.85, 0.84, 6.1], [4.65, 10.42, 4.03], [6.88, 2.3, 11.3], [1.71, 8.5, 0.05], [10.64, 7.32, 2.04], [9.14, 0.93, 4.13], [4.23, 9.23, 5.93], [0.78, 0.24, 3.03], [3.89, 9.21, 11.7], [7.91, 11.0, 7.2], [3.84, 8.54, 9.5], [0.25, 6.47, 6.43], [2.95, 3.21, 1.99], [8.52, 4.84, 5.05], [10.29, 8.61, 8.63], [8.84, 7.16, 7.55], [0.75, 0.29, 8.49], [6.15, 5.08, 8.76], [10.79, 0.36, 7.73], [10.88, 11.55, 3.69], [7.91, 5.24, 2.82], [9.77, 7.86, 4.18], [4.18, 6.31, 8.99], [4.55, 7.49, 1.86], [4.7, 11.28, 11.15], [2.12, 9.7, 6.68], [5.57, 1.09, 5.85], [11.53, 3.84, 3.47], [6.42, 3.57, 2.35], [10.66, 10.71, 1.56], [4.6, 6.91, 5.87]]}}, "density": {"method": "It's an input.", "g_per_cm3": 2.33}, "pressure": {"method": "The static pressure at that density, in r²SCAN+rVV10 by our DFT code.", "known_error": "It was within 1.5 GPa of VASP's in 19 films. It depends on the quench, and isn't a prediction of a deposited film's stress.", "gpa": 6.9}, "thermal_conductivity": {"method": "Calculated by the harmonic theory of Allen and Feldman, in r²SCAN+rVV10 without spin, by our plane-wave PAW DFT code. That relaxed the cell's atoms again at its volume, to 0.003 eV/Å, and found its force constants by perturbation theory, at 500 eV and the k-point (¼, ¼, ¼). They were interpolated to 4×4×4 wavevectors. The long-ranged forces of the Born charges are left out in this cell, where the filled and empty levels at that k-point, which may be a defect's, lie within 0.5 eV, and the levels there are smeared by 0.05 eV. A mode's diffusivity sums its couplings to the others by the heat flux, and we gave that sum's delta function a Gaussian's standard deviation of 1.2 meV, which is four spacings of the lower half of the modes. The modes have Bose–Einstein statistics, and the structure is frozen at every temperature. Anharmonicity, the long free paths of sound waves, any electrons' heat and a film's interfaces are left out.", "known_error": "It failed its check, and can read far too low. For 17 films of silicon nitride, silicon and carbon at room temperature, it gave a median 0.7 of the measured value, and 0.4 to 1.0 for eight in ten. It told them apart no better than one constant does. Hydrogenated silicon came out at a third of the measured value, and a bulk diamond-like carbon at under a tenth. Three carbon films read 0.8 to 1.5 at room temperature, and 0.4 to 0.9 at 100 K.", "cautions": ["Some of these results are doubtful; see the notes after them."], "at_300_k_w_per_m_k": 0.616, "along_x_y_and_z_at_300_k_w_per_m_k": [0.591, 0.709, 0.55], "by_temperature_w_per_m_k": {"100 K": 0.371, "150 K": 0.48, "200 K": 0.547, "250 K": 0.589, "300 K": 0.616, "400 K": 0.648, "500 K": 0.665, "600 K": 0.674}, "notes_on_the_results": {"cautions": ["In this cell, halving or doubling the Gaussian changes the value at 100 K by 12%."]}}, "run_times": ["r²SCAN+rVV10 relaxation, perturbation theory and Allen–Feldman sums in our DFT code (117 atoms): 1,333 s on 16 vCPUs (AMD EPYC)."]}